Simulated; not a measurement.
{"formula": "EuMo6S8", "space_group": "P-1", "property": "Mössbauer parameters", "of": {"nucleus": "151Eu"}, "method": {"name": "r²SCAN", "program": "dft", "known_error": "In our tests its isomer shifts missed 26 measured ones by 1.3 mm/s on average, of a range of 14."}, "notes": ["The parameters are for atoms at rest. Velocities are for the γ ray of 21.54 keV. The coupling is eQVzz, for the ground level's tabulated quadrupole moment Q of +903 mb (Stone, IAEA, INDC(NDS)-0833, 2021).", "The isomer shift is against EuF₃, from the density at the nucleus by a straight line that is fitted to the measured shifts of 26 sites. It spreads the shifts of Eu(II) about half as widely again as they are measured. For Eu(III) it has held only in oxides and a fluoride. Beside Cl and Br, r²SCAN left that ion partly divalent, and its shift 4 mm/s too low. We haven't compared this nucleus's calculated couplings with measured ones.", "Spin–orbit coupling is left out, which can move the gradients at and beside Eu. In our tests it moved some heavy elements' by next to nothing, and Bi's in Bi₂Se₃ by over half.", "The gradients are those of the magnetic state, whose order, uneven filling of the orbitals or slight distortion can give a site a gradient or an asymmetry that the structure's symmetry forbids.", "In a metal, Eu that is really trivalent or of intermediate valence can come out too nearly divalent, with a shift that is several mm/s too low.", "The remaining notes are on the crystal's structure and ground state.", "The crystal's structure is within 0.1 Å of space group R-3.", "r²SCAN puts Eu's filled 4f levels too high, which narrows the gap of a compound of divalent Eu or closes it, and its volume can be 5% too small.", "r²SCAN can choose the wrong magnetic order in a metal."], "caution": "The crystal's structure or ground state is in some doubt; see the notes after the results.", "structure": {"cell": {"a": 6.532, "b": 6.577, "c": 6.586, "alpha": 89.37, "beta": 89.4, "gamma": 88.88}, "sites": [["Eu", "1a", 0, 0, 0], ["Mo", "2i", 0.233, 0.561, 0.42], ["Mo", "2i", 0.4189, 0.23, 0.5615], ["Mo", "2i", 0.4376, 0.5815, 0.7697], ["S", "2i", 0.1262, 0.3791, 0.7446], ["S", "2i", 0.2463, 0.2412, 0.2441], ["S", "2i", 0.2561, 0.8751, 0.6224], ["S", "2i", 0.3788, 0.7423, 0.1262]], "relaxed_in": "r²SCAN", "starting_structure": "a measured one from the Crystallography Open Database"}, "values": {"sites": {"Eu": {"isomer_shift_mm_per_s": -9.7, "quadrupole_coupling_mm_per_s": -18.94, "Vzz_1e21_V_per_m2": -15.1, "asymmetry": 0.03, "Vzz_axis": "towards a neighbouring S"}}}, "ground_state": {"method": "r²SCAN", "program": "dft", "energy_above_hull_meV_per_atom": 0, "magnetic_order": "ferromagnetic", "kind_of_order_is_decided_in_this_method": false}, "notes_on_the_results": {"notes": ["No hyperfine field is given, since in our tests at Eu and Gd its contact part was 3 to 8 times the whole measured field.", "The remaining notes are on the crystal's structure and ground state.", "The magnetic order is undecided, since the lowest states are too close to rank with confidence.", "The ground state's Fermi level lies about 0.4 eV below a gap of about 1.1 eV, with 2 holes between them for every 15 atoms."]}, "run_times": {"this_property": ["r²SCAN single point with electric field gradients, 2 runs (15 atoms, spin-polarised): 2.2 min (320 k-points) and 3.4 min (686 k-points) on 16 vCPUs (AMD EPYC)."]}}